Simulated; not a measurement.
{"series": "Core levels after adsorption of RuO4 on the metals, nitrides and oxides that meet in selective deposition", "what_changes": "the surface", "about": "These values are gathered from the members' own records, and the series may have further members that aren't given here. A pair of members is compared in the methods that have both. The methods disagree on it if two put it in opposite orders, each by more than any stated margin, and it's otherwise too close to tell if one is within that margin. Signs are counted likewise. A percentage is null where the mean size is within the margin. Agreement between methods doesn't show that they're right.", "quantities": [{"quantity": "Ru 3d5/2 binding energy from the Fermi level, in eV", "methods_and_checks": ["Plane-wave PAW DFT in VASP 6.6.1, as the difference of total energies with and without a core hole, corrected on a surface for the hole's periodic images. Each functional takes the same structure, which r²SCAN+rVV10 in our DFT code relaxed, mostly from a learned potential's proposal. Each element's binding energies are tied to one measured line, so the functionals' agreement on their size shows little, and it's their changes between members that test them. The runs have a frozen core, and on our test molecules r²SCAN's 2p shifts of Al, Si, P and S were on average 6 to 7% larger than all-electron PySCF's, by up to 0.6 eV, and some metals' were off by as large a share or more. A small shift whose initial- and final-state parts nearly cancel can be off by a larger one. A member with unlike atoms of an element gives the sort that its note names. Unless the quantity names an element, that atom can be of another element from one member to the next, as the one that binds comes first. Outside metals each face has its own zero, its vacuum level, so a change of binding energy between faces includes that of their potentials, and spectra wouldn't show it as it stands. Members can differ in their site and coverage, and their own records have the known errors."], "members": [{"member": "bare Cu(111)", "note": "3d5/2 of Ru in RuO4, bonded to 4 O, and to Cu of the surface; its sort is unchecked against measurements", "r²SCAN": 281.62, "RPBE": 281.43, "PBEsol": 281.39}, {"member": "bare Ru(0001)", "note": "3d5/2 of Ru in RuO4, bonded to 4 O, and to Ru of the surface; its own record has a doubt; its sort is unchecked against measurements", "r²SCAN": 281.36, "RPBE": 281.19, "PBEsol": 281.17}, {"member": "Ru(0001), with a quarter layer of O in hcp hollows (2×2)", "note": "3d5/2 of Ru in RuO4, bonded to 4 O; its own record has a doubt; its sort is unchecked against measurements", "r²SCAN": 281.41, "RPBE": 281.18, "PBEsol": 281.14}, {"member": "bare Mo(110)", "note": "3d5/2 of Ru in RuO4, bonded to 4 O; its own record has a doubt; its sort is unchecked against measurements", "r²SCAN": 281.05, "RPBE": 280.78, "PBEsol": 280.74}, {"member": "Mo(110), with half a layer of O in threefold hollows (2×1)", "note": "3d5/2 of Ru in RuO4, bonded to 4 O; its own record has a doubt; its sort is unchecked against measurements", "r²SCAN": 281.36, "RPBE": 281.05, "PBEsol": 281.01}, {"member": "bare W(110)", "note": "3d5/2 of Ru in RuO4, bonded to 4 O; its own record has a doubt; its sort is unchecked against measurements", "r²SCAN": 279.99, "RPBE": 279.93, "PBEsol": 279.92}, {"member": "bare TiN(100)", "note": "3d5/2 of Ru in RuO4, bonded to 4 O, and to N of the surface; its own record has a doubt; its sort is unchecked against measurements", "r²SCAN": 280.48, "RPBE": 280.4, "PBEsol": 280.39}, {"member": "TiN(111), with a full layer of O in the places of the next N, and H on one O in three", "note": "3d5/2 of Ru in RuO4, bonded to 4 O; its own record has a doubt; its sort is unchecked against measurements", "r²SCAN": 281.82, "RPBE": 281.53, "PBEsol": 281.45}], "agreement": {"margin": 0.1, "all methods": {"on_each_member's_sign": {"agree": 8, "disagree": 0}, "on_each_pair's_order": {"agree": 24, "disagree": 0, "too_close_to_tell": 4}}, "RPBE against r²SCAN": {"on_each_member's_sign": {"agree": 8, "disagree": 0}, "on_each_pair's_order": {"agree": 24, "disagree": 0, "too_close_to_tell": 4}, "mean_difference": -0.2, "mean_absolute_difference_as_percent_of_the_mean_size": 0.1, "mean_absolute_difference_in_changes_between_members_as_percent_of_their_mean_size": 16.0}, "PBEsol against r²SCAN": {"on_each_member's_sign": {"agree": 8, "disagree": 0}, "on_each_pair's_order": {"agree": 24, "disagree": 0, "too_close_to_tell": 4}, "mean_difference": -0.235, "mean_absolute_difference_as_percent_of_the_mean_size": 0.1, "mean_absolute_difference_in_changes_between_members_as_percent_of_their_mean_size": 19.4}}}, {"quantity": "shift from free RuO4's Ru bonded to 4 O, in eV", "methods_and_checks": ["Plane-wave PAW DFT in VASP 6.6.1, as the difference of total energies with and without a core hole, corrected on a surface for the hole's periodic images. Each functional takes the same structure, which r²SCAN+rVV10 in our DFT code relaxed, mostly from a learned potential's proposal. Each element's binding energies are tied to one measured line, so the functionals' agreement on their size shows little, and it's their changes between members that test them. The runs have a frozen core, and on our test molecules r²SCAN's 2p shifts of Al, Si, P and S were on average 6 to 7% larger than all-electron PySCF's, by up to 0.6 eV, and some metals' were off by as large a share or more. A small shift whose initial- and final-state parts nearly cancel can be off by a larger one. A member with unlike atoms of an element gives the sort that its note names. Unless the quantity names an element, that atom can be of another element from one member to the next, as the one that binds comes first. Outside metals each face has its own zero, its vacuum level, so a change of binding energy between faces includes that of their potentials, and spectra wouldn't show it as it stands. Members can differ in their site and coverage, and their own records have the known errors."], "members": [{"member": "bare Cu(111)", "note": "3d5/2 of Ru in RuO4, bonded to 4 O, and to Cu of the surface; counted from free RuO4's Ru bonded to 4 O; its sort is unchecked against measurements", "r²SCAN": -9.18, "RPBE": -8.84, "PBEsol": -8.53}, {"member": "bare Ru(0001)", "note": "3d5/2 of Ru in RuO4, bonded to 4 O, and to Ru of the surface; counted from free RuO4's Ru bonded to 4 O; its own record has a doubt; its sort is unchecked against measurements", "r²SCAN": -9.24, "RPBE": -8.82, "PBEsol": -8.5}, {"member": "Ru(0001), with a quarter layer of O in hcp hollows (2×2)", "note": "3d5/2 of Ru in RuO4, bonded to 4 O; counted from free RuO4's Ru bonded to 4 O; its own record has a doubt; its sort is unchecked against measurements", "r²SCAN": -9.03, "RPBE": -8.68, "PBEsol": -8.4}, {"member": "bare Mo(110)", "note": "3d5/2 of Ru in RuO4, bonded to 4 O; counted from free RuO4's Ru bonded to 4 O; its own record has a doubt; its sort is unchecked against measurements", "r²SCAN": -9.97, "RPBE": -9.65, "PBEsol": -9.37}, {"member": "Mo(110), with half a layer of O in threefold hollows (2×1)", "note": "3d5/2 of Ru in RuO4, bonded to 4 O; counted from free RuO4's Ru bonded to 4 O; its own record has a doubt; its sort is unchecked against measurements", "r²SCAN": -9.2, "RPBE": -8.92, "PBEsol": -8.68}, {"member": "bare W(110)", "note": "3d5/2 of Ru in RuO4, bonded to 4 O; counted from free RuO4's Ru bonded to 4 O; its own record has a doubt; its sort is unchecked against measurements", "r²SCAN": -10.75, "RPBE": -10.27, "PBEsol": -10.0}, {"member": "bare TiN(100)", "note": "3d5/2 of Ru in RuO4, bonded to 4 O, and to N of the surface; counted from free RuO4's Ru bonded to 4 O; its own record has a doubt; its sort is unchecked against measurements", "r²SCAN": -12.46, "RPBE": -11.85, "PBEsol": -11.55}, {"member": "TiN(111), with a full layer of O in the places of the next N, and H on one O in three", "note": "3d5/2 of Ru in RuO4, bonded to 4 O; counted from free RuO4's Ru bonded to 4 O; its own record has a doubt; its sort is unchecked against measurements", "r²SCAN": -10.35, "RPBE": -10.0, "PBEsol": -9.84}, {"member": "hydroxylated monoclinic HfO₂(-111), with 2.3 terminal OH and 2.3 bridging OH per nm²", "note": "3d5/2 of Ru in RuO4, bonded to 4 O, and to 2 O of the surface; counted from free RuO4's Ru bonded to 4 O; its own record has a doubt; its sort is unchecked against measurements. Its energy was slow to settle, probably as electrons drifted into a level that the hole pulls down, so every functional's value may include some or all of that transfer. Its values, but for PBEsol's, are from a second start, which stops sooner, with less transfer of electrons, and where a transfer is real the first may be the better.", "r²SCAN": -3.34, "HSE06": -3.12, "PBEsol": -3.34}], "agreement": {"margin": 0.1, "all methods": {"on_each_member's_sign": {"agree": 9, "disagree": 0}, "on_each_pair's_order": {"agree": 32, "disagree": 0, "too_close_to_tell": 4}}, "PBEsol against r²SCAN": {"on_each_member's_sign": {"agree": 9, "disagree": 0}, "on_each_pair's_order": {"agree": 32, "disagree": 0, "too_close_to_tell": 4}, "mean_difference": 0.59, "mean_absolute_difference_as_percent_of_the_mean_size": 6.4, "mean_absolute_difference_in_changes_between_members_as_percent_of_their_mean_size": 10.8}, "RPBE against r²SCAN": {"on_each_member's_sign": {"agree": 8, "disagree": 0}, "on_each_pair's_order": {"agree": 25, "disagree": 0, "too_close_to_tell": 3}, "mean_difference": 0.394, "mean_absolute_difference_as_percent_of_the_mean_size": 3.9, "mean_absolute_difference_in_changes_between_members_as_percent_of_their_mean_size": 9.3}}}, {"quantity": "O 1s binding energy from the Fermi level, in eV", "methods_and_checks": ["Plane-wave PAW DFT in VASP 6.6.1, as the difference of total energies with and without a core hole, corrected on a surface for the hole's periodic images. Each functional takes the same structure, which r²SCAN+rVV10 in our DFT code relaxed, mostly from a learned potential's proposal. Each element's binding energies are tied to one measured line, so the functionals' agreement on their size shows little, and it's their changes between members that test them. The runs have a frozen core, and on our test molecules r²SCAN's 2p shifts of Al, Si, P and S were on average 6 to 7% larger than all-electron PySCF's, by up to 0.6 eV, and some metals' were off by as large a share or more. A small shift whose initial- and final-state parts nearly cancel can be off by a larger one. A member with unlike atoms of an element gives the sort that its note names. Unless the quantity names an element, that atom can be of another element from one member to the next, as the one that binds comes first. Outside metals each face has its own zero, its vacuum level, so a change of binding energy between faces includes that of their potentials, and spectra wouldn't show it as it stands. Members can differ in their site and coverage, and their own records have the known errors."], "members": [{"member": "bare Cu(111)", "note": "1s of O in RuO4, bonded to Ru, and to 3 Cu of the surface; its sort is unchecked against measurements", "r²SCAN": 529.66, "RPBE": 529.79, "PBEsol": 530.04}, {"member": "bare Ru(0001)", "note": "1s of O in RuO4, bonded to Ru, and to 3 Ru of the surface; its own record has a doubt; its sort is unchecked against measurements", "r²SCAN": 530.39, "RPBE": 530.49, "PBEsol": 530.74}, {"member": "Ru(0001), with a quarter layer of O in hcp hollows (2×2)", "note": "1s of O in RuO4, bonded to Ru, and to 3 Ru of the surface; its own record has a doubt; its sort is unchecked against measurements", "r²SCAN": 530.29, "RPBE": 530.41, "PBEsol": 530.68}, {"member": "bare Mo(110)", "note": "1s of O in RuO4, bonded to Ru, and to 3 Mo of the surface; its own record has a doubt; its sort is unchecked against measurements", "r²SCAN": 530.86, "RPBE": 530.92, "PBEsol": 531.17}, {"member": "Mo(110), with half a layer of O in threefold hollows (2×1)", "note": "1s of O in RuO4, bonded to Ru, and to 3 Mo of the surface; its own record has a doubt; its sort is unchecked against measurements", "r²SCAN": 530.58, "RPBE": 530.65, "PBEsol": 530.9}, {"member": "bare W(110)", "note": "1s of O in RuO4, bonded to Ru, and to W of the surface; its own record has a doubt; its sort is unchecked against measurements", "r²SCAN": 529.31, "RPBE": 529.39, "PBEsol": 529.59}, {"member": "bare TiN(100)", "note": "1s of O in RuO4, bonded to Ru, and to Ti of the surface; its own record has a doubt; its sort is unchecked against measurements", "r²SCAN": 529.32, "RPBE": 529.37, "PBEsol": 529.54}, {"member": "TiN(111), with a full layer of O in the places of the next N, and H on one O in three", "note": "1s of O in RuO4, bonded to Ru, and to 2 Ti of the surface; its own record has a doubt; its sort is unchecked against measurements", "r²SCAN": 530.22, "RPBE": 530.16, "PBEsol": 530.35}], "agreement": {"margin": 0.1, "all methods": {"on_each_member's_sign": {"agree": 8, "disagree": 0}, "on_each_pair's_order": {"agree": 25, "disagree": 0, "too_close_to_tell": 3}}, "RPBE against r²SCAN": {"on_each_member's_sign": {"agree": 8, "disagree": 0}, "on_each_pair's_order": {"agree": 25, "disagree": 0, "too_close_to_tell": 3}, "mean_difference": 0.0687, "mean_absolute_difference_as_percent_of_the_mean_size": 0.0, "mean_absolute_difference_in_changes_between_members_as_percent_of_their_mean_size": 9.3}, "PBEsol against r²SCAN": {"on_each_member's_sign": {"agree": 8, "disagree": 0}, "on_each_pair's_order": {"agree": 25, "disagree": 0, "too_close_to_tell": 3}, "mean_difference": 0.297, "mean_absolute_difference_as_percent_of_the_mean_size": 0.1, "mean_absolute_difference_in_changes_between_members_as_percent_of_their_mean_size": 14.6}}}, {"quantity": "shift from free RuO4's O bonded to Ru, in eV", "methods_and_checks": ["Plane-wave PAW DFT in VASP 6.6.1, as the difference of total energies with and without a core hole, corrected on a surface for the hole's periodic images. Each functional takes the same structure, which r²SCAN+rVV10 in our DFT code relaxed, mostly from a learned potential's proposal. Each element's binding energies are tied to one measured line, so the functionals' agreement on their size shows little, and it's their changes between members that test them. The runs have a frozen core, and on our test molecules r²SCAN's 2p shifts of Al, Si, P and S were on average 6 to 7% larger than all-electron PySCF's, by up to 0.6 eV, and some metals' were off by as large a share or more. A small shift whose initial- and final-state parts nearly cancel can be off by a larger one. A member with unlike atoms of an element gives the sort that its note names. Unless the quantity names an element, that atom can be of another element from one member to the next, as the one that binds comes first. Outside metals each face has its own zero, its vacuum level, so a change of binding energy between faces includes that of their potentials, and spectra wouldn't show it as it stands. Members can differ in their site and coverage, and their own records have the known errors."], "members": [{"member": "bare Cu(111)", "note": "1s of O in RuO4, bonded to Ru, and to 3 Cu of the surface; counted from free RuO4's O bonded to Ru; its sort is unchecked against measurements", "r²SCAN": -4.81, "RPBE": -4.75, "PBEsol": -4.45}, {"member": "bare Ru(0001)", "note": "1s of O in RuO4, bonded to Ru, and to 3 Ru of the surface; counted from free RuO4's O bonded to Ru; its own record has a doubt; its sort is unchecked against measurements", "r²SCAN": -3.87, "RPBE": -3.79, "PBEsol": -3.49}, {"member": "Ru(0001), with a quarter layer of O in hcp hollows (2×2)", "note": "1s of O in RuO4, bonded to Ru, and to 3 Ru of the surface; counted from free RuO4's O bonded to Ru; its own record has a doubt; its sort is unchecked against measurements", "r²SCAN": -3.82, "RPBE": -3.73, "PBEsol": -3.44}, {"member": "bare Mo(110)", "note": "1s of O in RuO4, bonded to Ru, and to 3 Mo of the surface; counted from free RuO4's O bonded to Ru; its own record has a doubt; its sort is unchecked against measurements", "r²SCAN": -3.82, "RPBE": -3.79, "PBEsol": -3.51}, {"member": "Mo(110), with half a layer of O in threefold hollows (2×1)", "note": "1s of O in RuO4, bonded to Ru, and to 3 Mo of the surface; counted from free RuO4's O bonded to Ru; its own record has a doubt; its sort is unchecked against measurements", "r²SCAN": -3.65, "RPBE": -3.6, "PBEsol": -3.36}, {"member": "bare W(110)", "note": "1s of O in RuO4, bonded to Ru, and to W of the surface; counted from free RuO4's O bonded to Ru; its own record has a doubt; its sort is unchecked against measurements", "r²SCAN": -5.09, "RPBE": -5.08, "PBEsol": -4.91}, {"member": "bare TiN(100)", "note": "1s of O in RuO4, bonded to Ru, and to Ti of the surface; counted from free RuO4's O bonded to Ru; its own record has a doubt; its sort is unchecked against measurements", "r²SCAN": -7.29, "RPBE": -7.15, "PBEsol": -6.97}, {"member": "TiN(111), with a full layer of O in the places of the next N, and H on one O in three", "note": "1s of O in RuO4, bonded to Ru, and to 2 Ti of the surface; counted from free RuO4's O bonded to Ru; its own record has a doubt; its sort is unchecked against measurements", "r²SCAN": -5.61, "RPBE": -5.64, "PBEsol": -5.5}, {"member": "hydroxylated monoclinic HfO₂(-111), with 2.3 terminal OH and 2.3 bridging OH per nm²", "note": "1s of O in RuO4, bonded to Ru, and to Hf of the surface; counted from free RuO4's O bonded to Ru; its own record has a doubt; its sort is unchecked against measurements. Its energy was slow to settle, probably as electrons drifted into a level that the hole pulls down, so every functional's value may include some or all of that transfer.", "r²SCAN": -3.72, "HSE06": -3.64, "PBEsol": -3.69}], "agreement": {"margin": 0.1, "all methods": {"on_each_member's_sign": {"agree": 9, "disagree": 0}, "on_each_pair's_order": {"agree": 28, "disagree": 1, "too_close_to_tell": 7}}, "PBEsol against r²SCAN": {"on_each_member's_sign": {"agree": 9, "disagree": 0}, "on_each_pair's_order": {"agree": 28, "disagree": 1, "too_close_to_tell": 7}, "mean_difference": 0.262, "mean_absolute_difference_as_percent_of_the_mean_size": 5.7, "mean_absolute_difference_in_changes_between_members_as_percent_of_their_mean_size": 10.9}, "RPBE against r²SCAN": {"on_each_member's_sign": {"agree": 8, "disagree": 0}, "on_each_pair's_order": {"agree": 25, "disagree": 0, "too_close_to_tell": 3}, "mean_difference": 0.0537, "mean_absolute_difference_as_percent_of_the_mean_size": 1.3, "mean_absolute_difference_in_changes_between_members_as_percent_of_their_mean_size": 4.5}}}, {"quantity": "shift from the substrate's own line, of a surface atom that the species has changed, in eV", "methods_and_checks": ["Plane-wave PAW DFT in VASP 6.6.1, as the difference of total energies with and without a core hole, corrected on a surface for the hole's periodic images. Each functional takes the same structure, which r²SCAN+rVV10 in our DFT code relaxed, mostly from a learned potential's proposal. Each element's binding energies are tied to one measured line, so the functionals' agreement on their size shows little, and it's their changes between members that test them. The runs have a frozen core, and on our test molecules r²SCAN's 2p shifts of Al, Si, P and S were on average 6 to 7% larger than all-electron PySCF's, by up to 0.6 eV, and some metals' were off by as large a share or more. A small shift whose initial- and final-state parts nearly cancel can be off by a larger one. A member with unlike atoms of an element gives the sort that its note names. Unless the quantity names an element, that atom can be of another element from one member to the next, as the one that binds comes first. Outside metals each face has its own zero, its vacuum level, so a change of binding energy between faces includes that of their potentials, and spectra wouldn't show it as it stands. Members can differ in their site and coverage, and their own records have the known errors."], "members": [{"member": "bare Cu(111)", "note": "2p3/2 of surface Cu bonded to 9 Cu, and to O of the species; its sort is unchecked against measurements", "r²SCAN": -0.4, "RPBE": -0.39, "PBEsol": -0.38}, {"member": "bare Ru(0001)", "note": "3d5/2 of surface Ru bonded to 9 Ru, and to 2 O of the species; its own record has a doubt; its sort is unchecked against measurements", "r²SCAN": 0.24, "RPBE": 0.23, "PBEsol": 0.23}, {"member": "Ru(0001), with a quarter layer of O in hcp hollows (2×2)", "note": "3d5/2 of surface Ru bonded to O and 9 Ru, and to O of the species; its own record has a doubt; its sort is unchecked against measurements", "r²SCAN": 0.26, "RPBE": 0.24, "PBEsol": 0.24}, {"member": "bare Mo(110)", "note": "3d5/2 of surface Mo bonded to 10 Mo, and to O of the species; its own record has a doubt; its sort is unchecked against measurements", "r²SCAN": -0.01, "RPBE": -0.04, "PBEsol": -0.03}, {"member": "Mo(110), with half a layer of O in threefold hollows (2×1)", "note": "3d5/2 of surface Mo bonded to O and 10 Mo, and to 2 O of the species; its own record has a doubt; its sort is unchecked against measurements", "r²SCAN": 0.54, "RPBE": 0.49, "PBEsol": 0.5}, {"member": "bare W(110)", "note": "4f7/2 of surface W bonded to 10 W, and to O of the species; its own record has a doubt; its sort is unchecked against measurements", "r²SCAN": 0.09, "RPBE": 0.07, "PBEsol": 0.06}, {"member": "bare TiN(100)", "note": "2p3/2 of surface Ti bonded to 5 N, and to O of the species; its own record has a doubt; its sort is unchecked against measurements", "r²SCAN": 0.53, "RPBE": 0.43, "PBEsol": 0.4}, {"member": "TiN(111), with a full layer of O in the places of the next N, and H on one O in three", "note": "2p3/2 of surface Ti bonded to 3 O, and to 2 O of the species; its own record has a doubt; its sort is unchecked against measurements", "r²SCAN": 1.12, "RPBE": 0.96, "PBEsol": 0.91}, {"member": "hydroxylated monoclinic HfO₂(-111), with 2.3 terminal OH and 2.3 bridging OH per nm²", "note": "4f7/2 of surface Hf bonded to 6 O, and to O of the species; its sort is unchecked against measurements", "r²SCAN": -0.03, "HSE06": -0.02, "PBEsol": -0.03}], "agreement": {"margin": 0.1, "all methods": {"on_each_member's_sign": {"agree": 6, "disagree": 0, "too_close_to_tell": 3}, "on_each_pair's_order": {"agree": 31, "disagree": 0, "too_close_to_tell": 5}}, "PBEsol against r²SCAN": {"on_each_member's_sign": {"agree": 6, "disagree": 0, "too_close_to_tell": 3}, "on_each_pair's_order": {"agree": 31, "disagree": 0, "too_close_to_tell": 5}, "mean_difference": -0.0489, "mean_absolute_difference_as_percent_of_the_mean_size": 14.9, "mean_absolute_difference_in_changes_between_members_as_percent_of_their_mean_size": 15.3}, "RPBE against r²SCAN": {"on_each_member's_sign": {"agree": 6, "disagree": 0, "too_close_to_tell": 2}, "on_each_pair's_order": {"agree": 25, "disagree": 0, "too_close_to_tell": 3}, "mean_difference": -0.0475, "mean_absolute_difference_as_percent_of_the_mean_size": 12.5, "mean_absolute_difference_in_changes_between_members_as_percent_of_their_mean_size": 11.8}}}]}